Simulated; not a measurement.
{"formula": "Sc4RhAg", "space_group": "F-43m", "property": "electric field gradients and quadrupole couplings", "method": {"name": "r²SCAN", "program": "dft", "known_error": "In our tests on 74 crystals, 83 quadrupole couplings of various elements lay typically 10% from the measured ones, and within 25% four times in five, though small ones can be far off."}, "notes": ["The gradients are for atoms at rest. Vzz is the tensor's principal value of largest size. A coupling is the size of eQVzz/h, for the isotope's tabulated quadrupole moment Q (Stone, IAEA, INDC(NDS)-0833, 2021). A site's number counts its element's sites in the structure's order."], "caution": "Some of these results are doubtful; see the notes after them.", "values": {"sites": {"Sc1": {"Vzz_1e21_V_per_m2": -0.28, "asymmetry": 0.0, "Vzz_axis": "along ⟨111⟩", "isotope": "45Sc", "quadrupole_coupling_size_MHz": 1.48, "highest_NQR_line_MHz": 0.318}, "Sc2": {"Vzz_1e21_V_per_m2": -0.77, "asymmetry": 0.09, "Vzz_axis": "along ⟨110⟩ (towards a neighbouring Ag)", "isotope": "45Sc", "quadrupole_coupling_size_MHz": 4.11, "highest_NQR_line_MHz": 0.881}, "Sc3": {"Vzz_1e21_V_per_m2": -4.47, "asymmetry": 0.09, "Vzz_axis": "along ⟨110⟩ (towards a neighbouring Rh)", "isotope": "45Sc", "quadrupole_coupling_size_MHz": 23.8, "highest_NQR_line_MHz": 5.1}, "Rh": {"Vzz_1e21_V_per_m2": 8.0, "asymmetry": 0.0}, "Ag": {"Vzz_1e21_V_per_m2": -2.82, "asymmetry": 0.0}}}, "structure": {"cell": {"a": 12.554}, "sites": [["Sc", "16e", 0.1084, 0.1084, 0.1084], ["Sc", "24f", 0.3147, 0, 0], ["Sc", "24g", 0.5643, 0.25, 0.25], ["Rh", "16e", 0.8971, 0.8971, 0.8971], ["Ag", "16e", 0.3332, 0.3332, 0.3332]], "relaxed_in": "r²SCAN", "starting_structure": "a calculated one from the Alexandria database"}, "ground_state": {"method": "r²SCAN", "program": "dft", "energy_above_hull_meV_per_atom": 0, "magnetic_order": "none"}, "notes_on_the_results": {"notes": ["At Rh and Ag, a coarser mesh of k-points may change the gradient by up to a quarter, or by 0.04 × 10²¹ V/m² where it is small."]}, "run_times": {"this_property": ["r²SCAN single point with electric field gradients, 2 runs (24 atoms): 18 s (6×6×6 k-mesh) and 29 s (7×7×7 k-mesh) on 16 vCPUs."]}}